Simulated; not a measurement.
{"formula": "FeV16O41", "space_group": "Pmm2", "property": "orbital make-up of the electronic states", "method": {"name": "r²SCAN+U+rVV10 (U = 2.5 eV on Fe and 1 eV on V), with Löwdin's projections of the states", "program": "our DFT code", "known_error": "In our tests on eleven compounds of Cr to Ni, VASP's U, which acts on other orbitals than our DFT code's, gave the d states 1 to 9 points more of the valence edge, in one made the lowest empty state another band's, and moved the d states' centre up by up to 0.4 eV and the anion's p down by up to 0.6 in the five where those were compared, while another choice of orbitals often changes a share by 10 to 60% of itself."}, "notes": ["Our DFT code projects the states on free atoms' orbitals, made orthogonal by Löwdin's method, and our own script averages over energy, so counts and shares are approximate.", "A shell's centre is the mean energy of the middle 80% of its filled states, over all its element's atoms, and its marks are the means around their 10% and 90% points. Its count includes its share of the bonds, so a formally empty shell has one too.", "What a shell has below the lowest energy that is counted, as in the 2s bands of N, O and F, is left out, so its count can be short.", "Energies are from the valence-band top, and states are counted down to −12 eV. A shell may have gaps between its marks, so its centre is a mean and needn't be a level. Weight in a distant band can pull a mark far out, and the centre too.", "The U lowers the filled states of the shell that it acts on and raises the empty ones, so these figures depend on its size.", "The shares of the highest filled and the lowest empty state are means over any states that are degenerate with them. Those within 0.3 eV can differ, since a flatter band nearby can outweigh that state.", "The rest of the states lies in shells that aren't named, such as most elements' outer s, or in no orbital, as between the atoms. Most metals' empty p shells aren't projected on, so their neighbours' counts and shares take in part of that weight.", "The remaining notes are on the crystal's structure and ground state.", "In our tests on oxides, the gap in r²SCAN with a U missed measured ones by 0.5 eV on average, and was about as often too wide as too narrow.", "r²SCAN+U+rVV10 can choose the wrong magnetic order, or give one to a crystal that really has none."], "caution": "The crystal's structure or ground state is in some doubt; see the notes after the results.", "structure": {"cell": {"a": 11.457, "b": 14.253, "c": 4.3}, "sites": [["Fe", "1a", 0, 0, 0.2438], ["V", "2e", 0.3495, 0, 0.143], ["V", "2f", 0.3515, 0.5, 0.1369], ["V", "4i", 0.1494, 0.3757, 0.9072], ["V", "4i", 0.1514, 0.1285, 0.8948], ["V", "4i", 0.3515, 0.2507, 0.1312], ["O", "1a", 0, 0, 0.6454], ["O", "1c", 0.5, 0, 0.0432], ["O", "1d", 0.5, 0.5, 0.0257], ["O", "2e", 0.1717, 0, 0.0458], ["O", "2e", 0.3498, 0, 0.5096], ["O", "2f", 0.1823, 0.5, 0.0171], ["O", "2f", 0.3539, 0.5, 0.5032], ["O", "2g", 0, 0.1324, 0.0408], ["O", "2g", 0, 0.3753, 0.014], ["O", "2h", 0.5, 0.2468, 0.0174], ["O", "4i", 0.1476, 0.3758, 0.5407], ["O", "4i", 0.1548, 0.1362, 0.5296], ["O", "4i", 0.1826, 0.2522, 0.0156], ["O", "4i", 0.317, 0.1236, 0.0248], ["O", "4i", 0.321, 0.3752, 0.0269], ["O", "4i", 0.3558, 0.2506, 0.4971]], "relaxed_in": "r²SCAN+U+rVV10 (U = 2.5 eV on Fe and 1 eV on V)", "starting_structure": "a calculated one from the Materials Project"}, "values": {"filled_shells": {"Fe 3d": {"electrons_per_atom": 5.8, "centre_eV": -5.77, "lower_mark_eV": -7.3, "upper_mark_eV": -1.6}, "V 3d": {"electrons_per_atom": 2.9, "centre_eV": -5.01, "lower_mark_eV": -6.5, "upper_mark_eV": -3.1}, "O 2p": {"electrons_per_atom": 4.7, "centre_eV": -4.17, "lower_mark_eV": -6.4, "upper_mark_eV": -2.3}}, "shares_within_0.3_eV_of_the_valence_band_top_percent": {"V 3d": 89, "O 2p": 10, "the rest": 1}, "shares_within_0.3_eV_of_the_conduction_band_bottom_percent": {"V 3d": 87, "O 2p": 11, "Fe 3d": 1, "the rest": 1}, "shares_of_the_highest_filled_state_percent": {"V 3d": 88, "O 2p": 10, "the rest": 1}, "shares_of_the_lowest_empty_state_percent": {"V 3d": 83, "O 2p": 12, "Fe 3d": 4, "the rest": 1}}, "ground_state": {"method": "r²SCAN+U+rVV10", "program": "our DFT code", "energy_above_hull_meV_per_atom": 65, "magnetic_order": "antiferromagnetic", "kind_of_order_is_decided_in_this_method": false}, "notes_on_the_results": {"notes": ["The remaining notes are on the crystal's structure and ground state.", "The crystal's relaxation moved far from the starting structure.", "The electrons with a U may settle in several states, and this is the lowest that a search found in this cell."]}, "run_times": {"this_property": ["Our DFT code, r²SCAN+U+rVV10 single point with density of states (116 atoms, 36 k-points, 140-point k-mesh for the density of states, spin-polarised): 55 min on 32 vCPUs (Intel Xeon)."]}}